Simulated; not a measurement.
{"formula": "Ba4SmRu3O12", "space_group": "Cm", "property": "electric field gradients and quadrupole couplings", "method": {"name": "r²SCAN", "program": "our DFT code", "known_error": "In our tests on 74 crystals, none a known magnet or with a U, 83 quadrupole couplings lay typically 10% from the measured ones, but small ones can be far off, and in four salts with nearly degenerate d orbitals Fe's Mössbauer splittings were mostly 1.6 to 3 times too large."}, "notes": ["The gradients are for atoms at rest. Vzz is the tensor's principal value of largest size. A coupling is the size of eQVzz/h, for the isotope's tabulated quadrupole moment Q (Stone, IAEA, INDC(NDS)-0833, 2021). A site's number counts its element's sites in the structure's order.", "The gradients are those of the magnetic state, whose order, uneven filling of the orbitals or slight distortion can give a site a gradient or an asymmetry that the structure's symmetry forbids. Where it makes a site's atoms differ, the largest is given. An NQR line leaves out the hyperfine field of that order, which would split it.", "Any hyperfine field from the 4f moments of Sm is left out.", "The remaining notes are on the crystal's structure and ground state.", "The crystal's structure is within 0.1 Å of space group C2/m.", "Sm is calculated as trivalent, with its 4f electrons held in the core, so their moment and levels are left out. Its PAW file is pslibrary's, regenerated with an added f projector that was set by agreement with VASP.", "Sm's empty 4f level may really lie below the conduction band, and narrow the gap.", "r²SCAN can choose the wrong magnetic order, or give one to a crystal that really has none."], "caution": "Some of these results are doubtful; see the notes after them.", "structure": {"cell": {"a": 10.229, "b": 5.937, "c": 29.368, "beta": 91.97}, "sites": [["Ba", "2a", 0, 0, 0], ["Ba", "2a", 0.0006, 0, 0.7379], ["Ba", "2a", 0.0041, 0, 0.5872], ["Ba", "2a", 0.3273, 0, 0.8185], ["Ba", "2a", 0.3309, 0, 0.4059], ["Ba", "2a", 0.3334, 0, 0.6667], ["Ba", "2a", 0.3372, 0, 0.254], ["Ba", "2a", 0.6603, 0, 0.4853], ["Ba", "2a", 0.6636, 0, 0.3346], ["Ba", "2a", 0.6672, 0, 0.0712], ["Ba", "2a", 0.6709, 0, 0.9205], ["Ba", "2a", 0.9937, 0, 0.1519], ["Sm", "2a", 0.3322, 0, 0.5362], ["Sm", "2a", 0.6655, 0, 0.2029], ["Sm", "2a", 0.9993, 0, 0.8695], ["Ru", "2a", 0.0076, 0, 0.2836], ["Ru", "2a", 0.3233, 0, 0.1221], ["Ru", "2a", 0.3328, 0, 0.0358], ["Ru", "2a", 0.3414, 0, 0.9504], ["Ru", "2a", 0.657, 0, 0.7888], ["Ru", "2a", 0.6662, 0, 0.7024], ["Ru", "2a", 0.6744, 0, 0.6171], ["Ru", "2a", 0.99, 0, 0.4552], ["Ru", "2a", 0.9982, 0, 0.3699], ["O", "2a", 0.1349, 0, 0.4982], ["O", "2a", 0.1548, 0, 0.3322], ["O", "2a", 0.1762, 0, 0.0734], ["O", "2a", 0.1968, 0, 0.9073], ["O", "2a", 0.4674, 0, 0.1652], ["O", "2a", 0.4915, 0, 0.9989], ["O", "2a", 0.5096, 0, 0.7401], ["O", "2a", 0.5296, 0, 0.5741], ["O", "2a", 0.8014, 0, 0.8318], ["O", "2a", 0.8247, 0, 0.6655], ["O", "2a", 0.8396, 0, 0.4068], ["O", "2a", 0.8635, 0, 0.2404], ["O", "4b", 0.0687, 0.2659, 0.8206], ["O", "4b", 0.0748, 0.2321, 0.4144], ["O", "4b", 0.0896, 0.268, 0.6579], ["O", "4b", 0.096, 0.2341, 0.2517], ["O", "4b", 0.2349, 0.2342, 0.1539], ["O", "4b", 0.2394, 0.2678, 0.7477], ["O", "4b", 0.2564, 0.2319, 0.9912], ["O", "4b", 0.2626, 0.2653, 0.5853], ["O", "4b", 0.4018, 0.2652, 0.487], ["O", "4b", 0.4059, 0.2321, 0.0811], ["O", "4b", 0.4251, 0.2679, 0.3246], ["O", "4b", 0.4297, 0.2349, 0.9187]], "relaxed_in": "r²SCAN", "starting_structure": "a calculated one from the Materials Project"}, "values": {"sites": {"Ba1": {"Vzz_1e21_V_per_m2": 5.72, "asymmetry": 0.72, "isotope": "137Ba", "quadrupole_coupling_size_MHz": 32.6, "highest_NQR_line_MHz": 17.7}, "Ba2": {"Vzz_1e21_V_per_m2": 5.6, "asymmetry": 0.91, "isotope": "137Ba", "quadrupole_coupling_size_MHz": 32.0, "highest_NQR_line_MHz": 18.1}, "Ba3": {"Vzz_1e21_V_per_m2": 1.0, "asymmetry": 0.3, "isotope": "137Ba", "quadrupole_coupling_size_MHz": 5.69, "highest_NQR_line_MHz": 2.89}, "Ba4": {"Vzz_1e21_V_per_m2": 0.94, "asymmetry": 0.26, "isotope": "137Ba", "quadrupole_coupling_size_MHz": 5.37, "highest_NQR_line_MHz": 2.72}, "Ba5": {"Vzz_1e21_V_per_m2": 5.71, "asymmetry": 0.71, "isotope": "137Ba", "quadrupole_coupling_size_MHz": 32.6, "highest_NQR_line_MHz": 17.6}, "Ba6": {"Vzz_1e21_V_per_m2": 5.65, "asymmetry": 0.71, "isotope": "137Ba", "quadrupole_coupling_size_MHz": 32.3, "highest_NQR_line_MHz": 17.4}, "Ba7": {"Vzz_1e21_V_per_m2": 0.93, "asymmetry": 0.33, "isotope": "137Ba", "quadrupole_coupling_size_MHz": 5.3, "highest_NQR_line_MHz": 2.7}, "Ba8": {"Vzz_1e21_V_per_m2": 1.02, "asymmetry": 0.16, "isotope": "137Ba", "quadrupole_coupling_size_MHz": 5.84, "highest_NQR_line_MHz": 2.93}, "Ba9": {"Vzz_1e21_V_per_m2": 5.6, "asymmetry": 0.92, "isotope": "137Ba", "quadrupole_coupling_size_MHz": 31.9, "highest_NQR_line_MHz": 18.1}, "Ba10": {"Vzz_1e21_V_per_m2": 5.66, "asymmetry": 0.92, "isotope": "137Ba", "quadrupole_coupling_size_MHz": 32.3, "highest_NQR_line_MHz": 18.3}, "Ba11": {"Vzz_1e21_V_per_m2": 0.98, "asymmetry": 0.27, "isotope": "137Ba", "quadrupole_coupling_size_MHz": 5.6, "highest_NQR_line_MHz": 2.84}, "Ba12": {"Vzz_1e21_V_per_m2": 0.92, "asymmetry": 0.26, "isotope": "137Ba", "quadrupole_coupling_size_MHz": 5.24, "highest_NQR_line_MHz": 2.65}, "Sm1": {"Vzz_1e21_V_per_m2": null}, "Sm2": {"Vzz_1e21_V_per_m2": null}, "Sm3": {"Vzz_1e21_V_per_m2": null}, "Ru1": {"Vzz_1e21_V_per_m2": -6.16, "asymmetry": 0.0, "isotope": "101Ru", "quadrupole_coupling_size_MHz": 68.6, "highest_NQR_line_MHz": 20.6}, "Ru2": {"Vzz_1e21_V_per_m2": -6.01, "asymmetry": 0.0, "isotope": "101Ru", "quadrupole_coupling_size_MHz": 66.9, "highest_NQR_line_MHz": 20.1}, "Ru3": {"Vzz_1e21_V_per_m2": -15.0, "asymmetry": 0.53, "isotope": "101Ru", "quadrupole_coupling_size_MHz": 167, "highest_NQR_line_MHz": 47.8}, "Ru4": {"Vzz_1e21_V_per_m2": -7.59, "asymmetry": 0.0, "isotope": "101Ru", "quadrupole_coupling_size_MHz": 84.4, "highest_NQR_line_MHz": 25.3}, "Ru5": {"Vzz_1e21_V_per_m2": -6.01, "asymmetry": 0.0, "isotope": "101Ru", "quadrupole_coupling_size_MHz": 66.9, "highest_NQR_line_MHz": 20.1}, "Ru6": {"Vzz_1e21_V_per_m2": -15.1, "asymmetry": 0.53, "isotope": "101Ru", "quadrupole_coupling_size_MHz": 168, "highest_NQR_line_MHz": 48.0}, "Ru7": {"Vzz_1e21_V_per_m2": -7.59, "asymmetry": 0.0, "isotope": "101Ru", "quadrupole_coupling_size_MHz": 84.4, "highest_NQR_line_MHz": 25.3}, "Ru8": {"Vzz_1e21_V_per_m2": -7.44, "asymmetry": 0.0, "isotope": "101Ru", "quadrupole_coupling_size_MHz": 82.7, "highest_NQR_line_MHz": 24.8}, "Ru9": {"Vzz_1e21_V_per_m2": -15.1, "asymmetry": 0.53, "isotope": "101Ru", "quadrupole_coupling_size_MHz": 168, "highest_NQR_line_MHz": 48.0}, "O1": {"Vzz_1e21_V_per_m2": 5.65, "asymmetry": 0.53, "Vzz_axis": "towards a neighbouring Ru", "isotope": "17O", "quadrupole_coupling_size_MHz": 3.49, "highest_NQR_line_MHz": 0.999}, "O2": {"Vzz_1e21_V_per_m2": -3.89, "asymmetry": 0.07, "Vzz_axis": "along b", "isotope": "17O", "quadrupole_coupling_size_MHz": 2.41, "highest_NQR_line_MHz": 0.722}, "O3": {"Vzz_1e21_V_per_m2": -3.89, "asymmetry": 0.08, "Vzz_axis": "along b", "isotope": "17O", "quadrupole_coupling_size_MHz": 2.41, "highest_NQR_line_MHz": 0.721}, "O4": {"Vzz_1e21_V_per_m2": 5.63, "asymmetry": 0.53, "Vzz_axis": "towards a neighbouring Ru", "isotope": "17O", "quadrupole_coupling_size_MHz": 3.49, "highest_NQR_line_MHz": 0.996}, "O5": {"Vzz_1e21_V_per_m2": 5.35, "asymmetry": 0.5, "Vzz_axis": "towards a neighbouring Ru", "isotope": "17O", "quadrupole_coupling_size_MHz": 3.31, "highest_NQR_line_MHz": 0.95}, "O6": {"Vzz_1e21_V_per_m2": -4.23, "asymmetry": 0.15, "Vzz_axis": "along b", "isotope": "17O", "quadrupole_coupling_size_MHz": 2.62, "highest_NQR_line_MHz": 0.783}, "O7": {"Vzz_1e21_V_per_m2": -3.89, "asymmetry": 0.08, "Vzz_axis": "along b", "isotope": "17O", "quadrupole_coupling_size_MHz": 2.41, "highest_NQR_line_MHz": 0.721}, "O8": {"Vzz_1e21_V_per_m2": 5.63, "asymmetry": 0.53, "Vzz_axis": "towards a neighbouring Ru", "isotope": "17O", "quadrupole_coupling_size_MHz": 3.49, "highest_NQR_line_MHz": 0.996}, "O9": {"Vzz_1e21_V_per_m2": 5.35, "asymmetry": 0.5, "Vzz_axis": "towards a neighbouring Ru", "isotope": "17O", "quadrupole_coupling_size_MHz": 3.31, "highest_NQR_line_MHz": 0.951}, "O10": {"Vzz_1e21_V_per_m2": -4.23, "asymmetry": 0.15, "Vzz_axis": "along b", "isotope": "17O", "quadrupole_coupling_size_MHz": 2.62, "highest_NQR_line_MHz": 0.783}, "O11": {"Vzz_1e21_V_per_m2": -4.22, "asymmetry": 0.16, "Vzz_axis": "along b", "isotope": "17O", "quadrupole_coupling_size_MHz": 2.61, "highest_NQR_line_MHz": 0.78}, "O12": {"Vzz_1e21_V_per_m2": 5.34, "asymmetry": 0.51, "Vzz_axis": "towards a neighbouring Ru", "isotope": "17O", "quadrupole_coupling_size_MHz": 3.3, "highest_NQR_line_MHz": 0.948}, "O13": {"Vzz_1e21_V_per_m2": 5.47, "asymmetry": 0.35, "Vzz_axis": "towards a neighbouring Ru", "isotope": "17O", "quadrupole_coupling_size_MHz": 3.39, "highest_NQR_line_MHz": 0.992}, "O14": {"Vzz_1e21_V_per_m2": -6.16, "asymmetry": 0.13, "Vzz_axis": "at 88° to its shortest bond (to Ru)", "isotope": "17O", "quadrupole_coupling_size_MHz": 3.81, "highest_NQR_line_MHz": 1.14}, "O15": {"Vzz_1e21_V_per_m2": -6.13, "asymmetry": 0.12, "Vzz_axis": "at 88° to its shortest bond (to Ru)", "isotope": "17O", "quadrupole_coupling_size_MHz": 3.79, "highest_NQR_line_MHz": 1.14}, "O16": {"Vzz_1e21_V_per_m2": 5.46, "asymmetry": 0.35, "Vzz_axis": "towards a neighbouring Ru", "isotope": "17O", "quadrupole_coupling_size_MHz": 3.38, "highest_NQR_line_MHz": 0.99}, "O17": {"Vzz_1e21_V_per_m2": 5.48, "asymmetry": 0.35, "Vzz_axis": "towards a neighbouring Ru", "isotope": "17O", "quadrupole_coupling_size_MHz": 3.39, "highest_NQR_line_MHz": 0.994}, "O18": {"Vzz_1e21_V_per_m2": -6.09, "asymmetry": 0.09, "Vzz_axis": "at 87° to its shortest bond (to Ru)", "isotope": "17O", "quadrupole_coupling_size_MHz": 3.77, "highest_NQR_line_MHz": 1.13}, "O19": {"Vzz_1e21_V_per_m2": -6.12, "asymmetry": 0.12, "Vzz_axis": "at 88° to its shortest bond (to Ru)", "isotope": "17O", "quadrupole_coupling_size_MHz": 3.79, "highest_NQR_line_MHz": 1.13}, "O20": {"Vzz_1e21_V_per_m2": 5.45, "asymmetry": 0.32, "Vzz_axis": "towards a neighbouring Ru", "isotope": "17O", "quadrupole_coupling_size_MHz": 3.37, "highest_NQR_line_MHz": 0.991}, "O21": {"Vzz_1e21_V_per_m2": 5.47, "asymmetry": 0.33, "Vzz_axis": "towards a neighbouring Ru", "isotope": "17O", "quadrupole_coupling_size_MHz": 3.39, "highest_NQR_line_MHz": 0.996}, "O22": {"Vzz_1e21_V_per_m2": -6.09, "asymmetry": 0.09, "Vzz_axis": "at 87° to its shortest bond (to Ru)", "isotope": "17O", "quadrupole_coupling_size_MHz": 3.77, "highest_NQR_line_MHz": 1.13}, "O23": {"Vzz_1e21_V_per_m2": -6.06, "asymmetry": 0.08, "Vzz_axis": "at 87° to its shortest bond (to Ru)", "isotope": "17O", "quadrupole_coupling_size_MHz": 3.75, "highest_NQR_line_MHz": 1.12}, "O24": {"Vzz_1e21_V_per_m2": 5.46, "asymmetry": 0.32, "Vzz_axis": "towards a neighbouring Ru", "isotope": "17O", "quadrupole_coupling_size_MHz": 3.38, "highest_NQR_line_MHz": 0.993}}}, "ground_state": {"method": "r²SCAN", "program": "our DFT code", "energy_above_hull_meV_per_atom": 4, "magnetic_order_without_4f_moments": "antiferromagnetic"}, "notes_on_the_results": {"notes": ["In 10²¹ V/m², Vzz comes out as −2.98 (asymmetry 0.49) at Sm1, −2.5 (asymmetry 0.70) at Sm2 and −2.74 (asymmetry 0.59) at Sm3. That isn't given as a value, since the 4f electrons are frozen as a round shell, which leaves out their own gradient.", "By Löwdin's projections, O14's p orbital along the axis of Vzz holds 1.74 electrons, and the two across it 1.59 each on average; O15's p orbital along the axis of Vzz holds 1.74 electrons, and the two across it 1.59 each on average; O19's p orbital along the axis of Vzz holds 1.74 electrons, and the two across it 1.59 each on average. These counts move charge from anions to cations, so they compare only between sites with like neighbours, and to about 0.03 electron. In our tests an imbalance of under 0.2 electron followed the gradient poorly.", "Where the asymmetry is near 1, Vzz's sign and axis say little.", "The remaining notes are on the crystal's structure and ground state.", "The crystal's relaxation began in space group C2/m with 60 atoms in the primitive cell, and didn't keep that symmetry.", "Without a U, the gap in r²SCAN of a compound with moments on an open d shell can be several times too narrow.", "The ground state leaves out spin–orbit coupling, which is strong on Ru, and can change or remove the moments, and with them the order and any gap."]}, "run_times": {"this_property": ["Our DFT code, r²SCAN single point with electric field gradients (120 atoms, 48 k-points, spin-polarised): 37 min on 32 vCPUs (Intel Xeon).", "Our DFT code, r²SCAN single point (120 atoms, 48 k-points, spin-polarised): 58 min on 32 vCPUs (Intel Xeon).", "Together these used 51 vCPU-hours."]}}